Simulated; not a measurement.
{"formula": "Ca3Cu7Al2", "space_group": "R-3m", "property": "Bader charges", "method": {"name": "r²SCAN, with Bader's analysis of the density", "program": "our DFT code", "known_error": "In our tests on over 100 crystals, our DFT code's and VASP's mean charges of an element differed by 0.01 e in the median, and by about 0.3 e at most, in perchlorates, where our DFT code's match a calculation with all the electrons."}, "notes": ["Sites are numbered by element in the order of the structure's list, and are given only where an element's atoms differ by 0.05 e or more.", "A Bader charge is not an oxidation state: in a salt it's usually smaller, and in an alloy it also counts how the atoms share the space.", "Our own script averages the atoms' charges, and gives any maximum of the density on a bond between two like atoms of a non-metal or metalloid to those atoms.", "Electrons between the atoms, as in an electride, count as an atom's unless the density has a maximum there."], "structure": {"cell": {"a": 5.27, "c": 24.696}, "sites": [["Ca", "3a", 0, 0, 0], ["Ca", "6c", 0, 0, 0.1415], ["Cu", "3b", 0, 0, 0.5], ["Cu", "18h", 0.1638, 0.8362, 0.4147], ["Al", "6c", 0, 0, 0.3315]], "relaxed_in": "r²SCAN", "starting_structure": "a calculated one from the Alexandria database"}, "values": {"mean_charges_e": {"Ca": 1.32, "Cu": -0.86, "Al": 1.03}, "charges_of_unlike_sites_e": {"Cu1": -0.6, "Cu2": -0.9}, "mean_basin_volumes_Å3": {"Ca": 13.6, "Cu": 19.2, "Al": 11.3}}, "ground_state": {"method": "r²SCAN", "program": "our DFT code", "energy_above_hull_meV_per_atom": 37, "magnetic_order": "none"}, "run_times": {"this_property": ["Our DFT code, r²SCAN single point with Bader charges (12 atoms, 500 k-points): 58 s on 4 vCPUs (Intel Xeon)."]}}